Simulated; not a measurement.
{"formula": "Mg3In2Sn", "space_group": "P4/mmm", "property": "relaxed structure and formation energy", "method": {"name": "r²SCAN", "program": "dft", "known_error": "On alloys and other crystals with few anions or none in our tests, it missed measured formation enthalpies by 0.05 eV per atom and volumes by 1.5% on average. Its competing phases and elements may have used any of our builds. Put on one zero, their energies agreed within 0.13 meV per atom in nine of ten, but about one magnetic run in fifty ended in another state."}, "notes": ["A learned potential took the relaxation's first steps, and DFT finished it. No distortion of lower symmetry was looked for, except any that an order of spins or orbitals brings, so the crystal may be unstable against one.", "The values with spin–orbit coupling rest on a further run, with no atom moved. All the others leave it out.", "The hull is built from a list of measured and predicted phases of these elements, in the same method. Most of those were relaxed by a learned potential and then loosely by DFT, which in a few left the potential's cell as it was.", "The states at the Fermi level are averaged over about 0.1 eV.", "A label such as Mg1 counts that element's sites, in the structure's order.", "The formation energy is relative to hcp Mg, tetragonal In and grey Sn.", "Our list of phases has no other structure of this formula, so none was compared.", "r²SCAN puts grey tin, the reference for Sn, about 0.1 eV per atom too far below white tin, the metal (against the real difference in Mehl et al., arXiv:2010.07168). So a metal's formation energy can be about 0.1 eV too high for each Sn atom, as our fit to measured intermetallics also finds, with a wide scatter. That changes its energy above the hull only where elemental Sn is a competing phase."], "values": {"formation_energy_eV_per_atom": -0.115, "energy_above_hull_meV_per_atom": 68, "cohesive_energy_eV_per_atom": 2.31, "band_gap_eV": 0.0, "states_at_fermi_level_per_eV_per_atom": 0.36, "unenhanced_sommerfeld_coefficient_mJ_per_K2_per_mol_of_atoms": 0.85, "density_g_per_cm3": 5.09, "volume_Å3_per_atom": 22.92, "magnetic_order": "none", "formation_energy_with_spin_orbit_eV_per_atom": -0.116, "band_gap_with_spin_orbit_eV": 0.0, "states_at_fermi_level_with_spin_orbit_per_eV_per_atom": 0.36, "dimensions_of_bonding": 3, "is_polar": false, "nearest_neighbours_Å": {"Mg–In": 3.15, "Mg–Sn": 3.19}, "neighbours": {"Mg1": "8 In at 3.16 Å and 4 Mg at 3.24 Å [cuboctahedron]", "Mg2": "4 In at 3.15 Å, 4 Sn at 3.19 Å and 4 Mg at 3.24 Å [cuboctahedron]", "In": "8 Mg (4 at 3.15 and 4 at 3.16 Å) and 4 In at 3.24 Å [cuboctahedron]", "Sn": "8 Mg at 3.19 Å and 4 Sn at 3.24 Å [cuboctahedron]"}, "lowest_mixture_of_other_formulas": [{"formula": "Mg2Sn", "space_group": "Fm-3m", "share_of_atoms": 0.5, "formation_energy_eV_per_atom": -0.26, "structure_is_from": "the Materials Project"}, {"formula": "Mg2In5", "space_group": "P4/mbm", "share_of_atoms": 0.333, "formation_energy_eV_per_atom": -0.096, "structure_is_by_analogy": true}, {"formula": "Mg3In4", "space_group": "Cmmm", "share_of_atoms": 0.167, "formation_energy_eV_per_atom": -0.123, "structure_is_by_analogy": true}], "energy_above_that_mixture_meV_per_atom": 68}, "structure": {"cell": {"a": 3.244, "c": 13.071}, "sites": [["Mg", "1a", 0, 0, 0], ["Mg", "2g", 0, 0, 0.3308], ["In", "2h", 0.5, 0.5, 0.1658], ["Sn", "1d", 0.5, 0.5, 0.5]], "relaxed_in": "r²SCAN", "before_relaxation": {"source": "a calculated one from the Alexandria database", "space_group": "P4/mmm", "cell": {"a": 3.31, "c": 12.935}, "sites": [["Mg", "1a", 0, 0, 0], ["Mg", "2g", 0, 0, 0.3359], ["In", "2h", 0.5, 0.5, 0.1697], ["Sn", "1d", 0.5, 0.5, 0.5]]}}, "notes_on_the_results": {"notes": ["The relaxed crystal is itself among the listed phases, one from Alexandria.", "No moments survive from a start with parallel spins."]}, "run_times": {"relaxation_and_ground_state": ["The learned potential PET-MAD, first guess at the structure, which DFT may not use (6 atoms): 16 s on 4 vCPUs (AMD EPYC).", "r²SCAN single point, 4 runs (6 atoms): from 8 s (256 k-points, spin-polarised, light settings) to 12 s (676 k-points) on 4 vCPUs (AMD EPYC), summing to 37 s.", "r²SCAN relaxation (6 atoms, 256 k-points, 5 steps): 13 s on 4 vCPUs (AMD EPYC).", "r²SCAN relaxation (6 atoms, 676 k-points, 4 steps): 11 s on 16 vCPUs (AMD EPYC).", "r²SCAN single point with band energies (6 atoms, 324 k-points, bands at 175 k-points): 10 s on 4 vCPUs (AMD EPYC).", "r²SCAN single point with density of states (6 atoms, 243 k-points, 1,944-point k-mesh for the density of states): 20 s on 4 vCPUs (AMD EPYC).", "r²SCAN+SOC single point with density of states (6 atoms, 243 k-points, 1,944-point k-mesh for the density of states): 11 s on 16 vCPUs (AMD EPYC).", "Together these used 12 vCPU-minutes."]}}